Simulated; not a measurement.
{"formula": "Ba3YInS6", "space_group": "R-3c", "property": "electric field gradients and quadrupole couplings", "method": {"name": "r²SCAN+rVV10", "program": "dft", "known_error": "In our tests on 74 crystals, 83 quadrupole couplings of various elements lay typically 10% from the measured ones, and within 25% four times in five, though small ones can be far off."}, "notes": ["The gradients are for atoms at rest. Vzz is the tensor's principal value of largest size. A coupling is the size of eQVzz/h, for the isotope's tabulated quadrupole moment Q (Stone, IAEA, INDC(NDS)-0833, 2021).", "Spin–orbit coupling is left out, which can move the gradients at and beside In. In our tests it moved some heavy elements' by next to nothing, and Bi's in Bi₂Se₃ by over half.", "The remaining notes are on the crystal's structure and ground state.", "The gap in r²SCAN+rVV10 is typically 20 to 30% too narrow, by our tests."], "values": {"sites": {"Ba": {"Vzz_1e21_V_per_m2": 4.62, "asymmetry": 0.04, "isotope": "137Ba", "quadrupole_coupling_size_MHz": 26.3, "highest_NQR_line_MHz": 13.2}, "Y": {"Vzz_1e21_V_per_m2": -6.41, "asymmetry": 0.0}, "In": {"Vzz_1e21_V_per_m2": -1.67, "asymmetry": 0.0, "Vzz_axis": "along c", "isotope": "115In", "quadrupole_coupling_size_MHz": 31.2, "highest_NQR_line_MHz": 5.2}, "S": {"Vzz_1e21_V_per_m2": 4.53, "asymmetry": 0.23, "isotope": "33S", "quadrupole_coupling_size_MHz": 7.61, "highest_NQR_line_MHz": 3.84}}}, "structure": {"cell": {"a": 12.099, "c": 13.781}, "sites": [["Ba", "18e", 0.3812, 0, 0.25], ["Y", "6a", 0, 0, 0.25], ["In", "6b", 0, 0, 0], ["S", "36f", 0.0277, 0.1836, 0.3826]], "relaxed_in": "r²SCAN+rVV10", "starting_structure": "a guess, made by putting other elements into another crystal's structure, and relaxing or resizing it with learned potentials"}, "ground_state": {"method": "r²SCAN+rVV10", "program": "dft", "energy_above_hull_meV_per_atom": 0, "magnetic_order": "none"}, "notes_on_the_results": {"notes": ["By Löwdin's projections, In's p orbital along the axis of Vzz holds 0.56 electrons, and the two across it 0.55 each on average. These counts move charge from anions to cations, so they compare only between sites with like neighbours, and to about 0.03 electron. In our tests an imbalance of under 0.2 electron followed the gradient poorly."]}, "run_times": {"this_property": ["r²SCAN+rVV10 single point with electric field gradients (22 atoms, 80 k-points): 11 s on 16 vCPUs (AMD EPYC).", "r²SCAN+rVV10 single point (22 atoms, 80 k-points): 18 s on 16 vCPUs (AMD EPYC).", "Together these used 7.7 vCPU-minutes."]}}